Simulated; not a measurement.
{"formula": "BaZnSi3O8", "space_group": "P-1", "property": "band gap under pressure", "method": {"name": "r²SCAN, from cells of slightly less and more volume with the shape and atoms relaxed, at 0 K", "program": "dft", "known_error": "In our tests of r²SCAN on nine mostly stiff crystals without moments, the gap's dE/d ln V was on average 1.0 eV from the measured one and its dE/dP 7 meV per GPa, though a soft crystal's error per GPa can be many times that."}, "notes": ["The remaining notes are on the crystal's structure and ground state.", "The gap in r²SCAN is typically 20 to 30% too narrow, by our tests."], "values": {"gap_slope_with_pressure_meV_per_GPa": 34.3, "gap_slope_with_log_volume_eV": -2.7, "least_direct_gap_slope_with_log_volume_eV": -2.72, "hydrostatic_bulk_modulus_GPa": 78.7}, "structure": {"cell": {"a": 7.306, "b": 7.583, "c": 8.189, "alpha": 113.33, "beta": 103.96, "gamma": 102.53}, "sites": [["Ba", "2i", 0.1301, 0.2878, 0.2592], ["Zn", "2i", 0.2136, 0.8201, 0.2044], ["Si", "2i", 0.2491, 0.1846, 0.8364], ["Si", "2i", 0.3314, 0.5842, 0.8291], ["Si", "2i", 0.366, 0.8063, 0.5907], ["O", "2i", 0.0424, 0.1288, 0.8703], ["O", "2i", 0.1993, 0.6743, 0.9442], ["O", "2i", 0.2553, 0.6948, 0.3632], ["O", "2i", 0.2701, 0.3357, 0.7408], ["O", "2i", 0.2688, 0.9724, 0.6996], ["O", "2i", 0.29, 0.6122, 0.6365], ["O", "2i", 0.3942, 0.1037, 0.3266], ["O", "2i", 0.4261, 0.3061, 0.0499]], "relaxed_in": "r²SCAN", "starting_structure": "a guess, made by putting other elements into another crystal's structure, and relaxing or resizing it with learned potentials"}, "ground_state": {"method": "r²SCAN", "program": "dft", "energy_above_hull_meV_per_atom": 0, "band_gap_eV": 4.8, "magnetic_order": "none"}, "notes_on_the_results": {"notes": ["With 2% less and more volume (steps of 0.02 in ln V), and the shape and atoms relaxed, the pressure changes by +1.63 and −1.52 GPa, which is a bulk modulus of 78.7 GPa. Each 1% of volume changes a by 0.42%, b by 0.13% and c by 0.40%, and the angles too.", "The r²SCAN gap changes by +50 meV when squeezed and by −58 meV when stretched, so dE/d ln V is −2.70 eV and dE/dP is 34.3 meV per GPa.", "The least direct gap changes by +51 meV when squeezed and by −58 meV when stretched, so its dE/d ln V is −2.72 eV and its dE/dP is 34.6 meV per GPa."]}, "run_times": {"this_property": ["r²SCAN relaxation in a fixed cell, 9 runs (26 atoms, 120 k-points): from 23 s (3 steps) to 69 s (6 steps) on 16 vCPUs (AMD EPYC), summing to 7.1 min.", "r²SCAN single point with band energies, 3 runs (26 atoms, bands at 77 k-points): from 16 s (3×3×3 k-mesh) to 19 s (36 k-points) on 16 vCPUs (AMD EPYC), summing to 53 s.", "Together these used 2.1 vCPU-hours."]}}